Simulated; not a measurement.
{"film": "amorphous In–Ga oxide (In:Ga = 1:1)", "defect": "an oxygen vacancy", "method": "Plane-wave PAW DFT in VASP 6.6.1, with the potentials In_d, Ga_d_GW, Zn, O and H, at 450 eV, in a periodic amorphous cell of about 72 metal atoms, made self-consistent at the one k-point (¼, ¼, ¼). Each run begins with a rough one in PBEsol, which in a charged cell gives a BRMIX warning, as it starts from neutral atoms. Every run is a single point at a structure that r²SCAN relaxed in our DFT code, in a cell that a learned potential had quenched. A defect's structure is a minimum from a search about one site. It needn't be the lowest there, nor its charge the stable one. The cell has one defect for about 100 O, and a uniform background cancels any charge. Its O are matched to the perfect film's by the least movement, which also names any vacant site, and a distance from the defect is from the nearest of that site and its H. r²SCAN and LAK are meta-GGAs, and HSE06 is a screened hybrid. A quadrupole coupling, as NMR sees it, is C_Q = eQV_zz/h, where V_zz is the largest principal value in size of the electric field gradient at the nucleus, with the atoms at rest and no spin. η is that tensor's asymmetry, from 0 to 1, and near 1 the sign of C_Q means little. Q is 2.85783 for ²H, −25.58 for ¹⁷O, 772 for ¹¹⁵In, 107 for ⁷¹Ga and 122 for ⁶⁷Zn, in mb (Pyykkö, Mol. Phys. 116, 1328, 2018), the last good to 8%. The cores are frozen, so their polarisation is left out. The atoms described are any H, any hydroxyl's O, the nearest metal to any H on metal and, where electrons are trapped, the nearby metal or pair of metals whose spheres gain most s electrons in r²SCAN. Beside an H, those must also match the metals that hold the electrons in our DFT code. If that leaves no O or no metal, the most changed one is added, which is that within 4 Å whose 1s level the defect moves most, up or down. In, Ga and Zn count as bonded to O within 2.65, 2.35 and 2.5 Å, and to H within 2.45, 2.2 and 2.25, and H to O within 1.3.", "film's_making": "The film is modelled by 8 cubic, periodic and stoichiometric cells of 180 atoms, with no surface and no hydrogen of their own. A learned potential cooled each from a melt, at 10 K/ps from 1,900 to 700 K, at no pressure. r²SCAN relaxed the cells to zero pressure, though a cube keeps a shear stress of about 1 GPa, and aged them: it put a vacancy (neutral, and +2) or a proton at each O, or a hydride beside each metal atom, relaxed, undid that and relaxed again, and kept any form that was over 0.04 eV lower with no O–O or metal–metal bond. A wider search can still find lower ones. A sputtered or ALD film isn't made so, and its structure may differ.", "known_errors": "Against PySCF's r²SCAN with all electrons in 11 small molecules, the gradients at In, Ga and Zn were on average 10 to 12% too small with the usual potentials, and 2 to 4% with semicore ones, which free the next s and p shells. With either they were about 4% too small at O, and 3% too large at H. In four cells of amorphous InGaZnO₄, semicore potentials raised In's by 10%, Ga's by 9% and Zn's by 4%. No value here is corrected for that. In five defects' cells with the usual potentials, a cutoff of 600 eV or four k-points moved an element's in r²SCAN by under 1% on average. No larger cell was tried, and no second code has repeated a film.", "lab_check": "Against seven measured couplings of Zn, Ga and O in crystalline oxides and hydroxides, r²SCAN's median miss was 20%, which misses our bar of 15%, LAK's 20% and HSE06's 18%. r²SCAN's were 20 to 26% too small at three Ga, 43% at the one Zn, and up to 17% too large at three O. With semicore potentials, which we tried afterwards, its median miss was 18%. We found none at In or H, or in a film.", "series": "Quadrupole couplings: oxygen vacancies in amorphous In–Ga oxide (In:Ga = 1:1)", "cell": {"name": "cell 6, site 76", "atoms_with_no_defect": "In36 Ga36 O108", "side_Å": 13.23, "film's_density_g/cm³": 6.02}, "charge": "0", "metals_about_the_vacant_site_in_the_perfect_film": "InGa2", "atoms_within_4_Å_of_the_defect_or_described_below,_by_their_numbers_in_this_cell,_xyz_in_Å": "the vacant site: 0.00 0.00 0.00; In 27: -1.03 -0.86 -0.64; Ga 40: -0.55 1.00 1.33; O 96: 0.14 2.35 -0.09; O 147: -0.22 0.15 -2.40; Ga 58: 0.68 1.72 -1.71; O 83: -0.44 -2.59 0.44; O 175: -0.28 -0.43 2.79; Ga 41: 0.26 -2.10 2.13; O 154: 3.12 0.21 0.04; O 164: 0.49 2.18 2.39; O 112: -2.33 1.19 2.00; O 148: -3.13 -0.98 -0.50; O 126: -2.49 1.69 -1.48; Ga 53: 3.15 -1.52 0.61; O 131: 2.09 -2.30 1.92; O 106: 2.15 1.37 -2.65; O 115: 2.61 -2.52 -0.87; In 22: -1.58 3.47 -0.75; Ga 36: -3.83 0.69 -0.73", "about_this_form": ["In r²SCAN this form's highest filled level lies 0.3 to 0.7 eV under the conduction edge. "], "nuclei": [{"nucleus": "¹⁷O of atom 96", "is": "the most changed O within 4 Å", "neighbours_(and_how_many_O_each_metal_has)": "Ga at 1.82 Å (4 O), Ga at 2.08 Å (4 O), In at 2.15 Å (6 O), In at 2.27 Å (6 O)", "from_the_defect_Å": 2.36, "in_the_perfect_film": "Ga at 1.90 Å (5 O), Ga at 2.00 Å (5 O), In at 2.08 Å (6 O), In at 2.20 Å (6 O)", "moved_from_there_Å": 0.21, "in_the_perfect_film_in_r²SCAN": {"C_Q_MHz": 1.54, "η": 0.9}, "C_Q_MHz": {"r²SCAN": -3.27, "LAK": -3.25, "HSE06": -3.35}, "η": {"r²SCAN": 0.2, "LAK": 0.18, "HSE06": 0.1}}, {"nucleus": "¹¹⁵In of atom 27", "is": "a metal with a share of the trapped electrons", "neighbours": "O at 2.11, 2.13 and 2.18 Å; nearest metal Ga at 2.75 Å", "from_the_defect_Å": 1.49, "in_the_perfect_film": "O at 2.09, 2.10, 2.13, 2.17 and 2.20 Å; nearest metal Ga at 3.15 Å", "moved_from_there_Å": 0.76, "s_electrons_gained_in_r²SCAN": 0.15, "in_the_perfect_film_in_r²SCAN": {"C_Q_MHz": 181, "η": 0.42}, "C_Q_MHz": {"r²SCAN": 159, "LAK": 153, "HSE06": 164}, "η": {"r²SCAN": 0.7, "LAK": 0.76, "HSE06": 0.75}}, {"nucleus": "⁷¹Ga of atom 40", "is": "a metal with a share of the trapped electrons", "neighbours": "O at 1.89, 1.91, 2.06 and 2.08 Å; nearest metal In at 2.75 Å", "from_the_defect_Å": 1.75, "in_the_perfect_film": "O at 1.87, 1.88, 1.88, 2.00 and 2.05 Å; nearest metal Ga at 2.94 Å", "moved_from_there_Å": 0.16, "s_electrons_gained_in_r²SCAN": 0.09, "in_the_perfect_film_in_r²SCAN": {"C_Q_MHz": 17.4, "η": 0.58}, "C_Q_MHz": {"r²SCAN": 20.3, "LAK": -21.8, "HSE06": -21.2}, "η": {"r²SCAN": 1.0, "LAK": 0.95, "HSE06": 0.99}}], "other_atoms_within_4_Å": {"columns": "the atom (and its neighbours), its distance from the defect in Å, C_Q in MHz in the perfect film in r²SCAN, the same here in r²SCAN, LAK and HSE06, and η here in r²SCAN", "rows": ["O 147 (In3Ga) 2.42 -1.94 1.90 1.78 1.88 0.80", "Ga 58 (4 O, was 5 O) 2.52 -23.2 -30.8 -30.9 -32.2 0.26", "O 83 (InGa2) 2.67 5.94 5.92 5.56 6.07 0.39", "O 175 (In2Ga2) 2.84 2.94 2.60 2.55 2.82 0.36", "Ga 41 (4 O) 3.00 -6.6 -5.9 -5.9 -6.1 0.89", "O 154 (InGa2) 3.13 5.15 4.42 4.08 4.64 0.32", "O 164 (In2Ga) 3.27 4.47 4.71 4.30 4.98 0.51", "O 112 (InGa2) 3.29 5.93 6.11 5.69 6.38 0.14", "O 148 (InGa2) 3.32 5.08 4.90 4.55 5.14 0.24", "O 126 (In2Ga) 3.35 3.66 4.19 3.96 4.40 0.55", "Ga 53 (4 O) 3.55 15.2 14.7 14.7 15.3 0.67", "O 131 (InGa2) 3.66 5.08 5.12 4.87 5.29 0.26", "O 106 (In2Ga) 3.68 4.26 4.14 3.81 4.29 0.56", "O 115 (InGa2) 3.73 4.49 4.52 4.22 4.68 0.40", "In 22 (6 O) 3.88 262 232 230 244 0.15", "Ga 36 (4 O) 3.96 11.2 -9.4 -9.4 -9.9 0.86"]}, "run_times": ["r²SCAN ground state, with core levels and field gradients, in VASP, 2 runs (179 to 180 atoms): 664 to 691 s each on 16 vCPUs (AMD EPYC).", "LAK ground state, with core levels and field gradients, in VASP (179 atoms): 1,136 s on 16 vCPUs (AMD EPYC).", "HSE06 ground state, with core levels and field gradients, in VASP (179 atoms): 3,173 s on 16 vCPUs (AMD EPYC)."]}